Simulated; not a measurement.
{"material": "amorphous In₂O₃", "defect": "Zr in place of In", "method": "These results are calculated by density functional theory, in the hybrid HSE06 unless a key names another functional. The film is modelled by 6 periodic cells, with no surface, which were chosen from 8 for a low energy and a wide gap. First the learned potential PET-MAD-S 1.6 quenched them from the melt at about 60 K/ps, with springs to keep hot anions from pairing. r²SCAN then aged each by keeping whichever of over 100 local disturbances lowered it, and r²SCAN+rVV10 relaxed it to zero stress. Plain r²SCAN then relaxed its atoms once more. Each site is a random In atom of a cell. The film only relaxes about the defect, and isn't melted or annealed with it, so an impurity that was there during growth may be bonded otherwise. Our plane-wave PAW DFT code relaxed each charge at fixed volume and spin, first in r²SCAN (500 eV) from distorted starts and from the neighbouring charges' structures, and then in HSE06 (450 eV) from the best of those, at the k-point (¼, ¼, ¼), with Γ too for the band edges. Spin–orbit coupling and zero-point motion are left out. Charged cells have Kumagai and Oba's correction, and vertical levels that of Gake et al., both in our own code, with the film's dielectric constants from perturbation theory in r²SCAN, at Γ in one to three of its cells.", "known_error": "In our tests, mostly on vacancies, H and main-group guests in oxides and nitrides, a site's thermodynamic level in HSE06 moved by 0.05 eV in VASP at the same structures (root mean square), by 0.2 in a cell four times as large, and by 0.2 with 60% more starts, which moved a mean of six sites by 0.1. Most hardly moved, and a few by 1 eV or more. Those starts moved HSE06's vertical levels by 0.4 eV, and formation energies in both HSE06 and r²SCAN by 0.2, apart from two sites in Si₃N₄. Where we compared them, HSE06's gaps of such cells lay from about 1.5 eV under measured ones (SiO₂ and AlN) to about 1 over (Nb₂O₅), so whether a level near an edge is in a real film's gap isn't settled.", "check_against_measurements": "In HSE06, eleven vertical levels in amorphous oxides were 0.9 eV from measured absorption, photoemission and detrapping energies (root mean square), which misses our bar of 0.6, though an absorption also has the attraction that these leave out. The error in a change was 1.2 eV, against 2.1 for predicting none. HSE06's thermodynamic levels in two silicate glasses failed against redox potentials in melts: under 80% of pairs were in order, and changes were worse than predicting none. A melt compensates each charge and these cells don't, and the errors follow the defect's charge, by about 1 eV for each unit.", "definitions": "A level is the Fermi level at which two relaxed charges are equal in energy, whatever barrier lies between them. A vertical level keeps the atoms of its first charge, and has no attraction between electron and hole. Each method's edges are its own highest filled and lowest empty levels of the same cell with nothing added. They can be tail states, and they and the film's own traps can lie on the miscoordinated atoms that a fast quench leaves. U is the level at which a charge gains an electron less that at which it loses one. It is given only at sites where every carrier is on or beside the defect, and the spin on the Zr changes in both steps with no bond between anions made or broken, so its mean needn't be the difference of the mean levels. A carrier counts as spread if under about half of it lies in a sphere of 15 atoms' volume. So small a cell can't hold a shallow, hydrogen-like state. A state with no unpaired electron is spin-restricted. Each method has its own state of each charge, which is the lowest that it found, except that one with a spread carrier has to be 0.7 eV lower to count, and one with a carrier trapped elsewhere 0.5 eV. Charges that weren't tried can be lower, as the film itself can trap further carriers. A bond is any contact within 0.45 Å of the covalent radii's sum that no third atom bridges at over 80°. Formation energies have the Fermi level at the method's own valence edge, and exchange atoms with ω-Zr and tetragonal In. They leave out what the glass itself gained, where undoing the defect shows a gain. If the Zr held all the change, its formal valence would be the charge plus 3.", "charges_tried": ["+1", "0", "−1"], "sites": 6, "levels": [{"charges": "+1/0", "above_valence_edge_in_hse06_ev": null, "below_conduction_edge_in_hse06_ev": null, "above_valence_edge_by_site_in_hse06_ev": [null, null, null, null, null, null], "notes_on_hse06": ["At all 6 sites there is no value, as a carrier is spread over the cell at charge 0."]}, {"charges": "0/−1", "above_valence_edge_in_hse06_ev": null, "below_conduction_edge_in_hse06_ev": null, "above_valence_edge_by_site_in_hse06_ev": [null, null, null, null, null, null], "notes_on_hse06": ["At all 6 sites there is no value, as a carrier is spread over the cell at charge 0 and −1."]}], "states_in_hse06": [{"charge": "+1", "sites_where_it_is_the_lowest_of_the_charges_tried_somewhere_in_the_gap": 6, "sites_by_unpaired_electrons": {"0": 6}, "bonds_of_the_added_Zr": {"O": {"mean_number": 6.0, "mean_length_angstrom": 2.13}}, "formation_energy_in_r2scan_ev": {"mean": -6.97, "standard_deviation": 0.29, "sites": 6}}, {"charge": "0", "sites_by_where_its_carriers_lie": {"some spread over the cell": 6}, "sites_where_it_is_the_lowest_of_the_charges_tried_somewhere_in_the_gap": 0}, {"charge": "−1", "sites_by_where_its_carriers_lie": {"some spread over the cell": 6}, "sites_where_it_is_the_lowest_of_the_charges_tried_somewhere_in_the_gap": 0}], "film": {"cells": 6, "atoms_in_a_cell": {"In": 42, "O": 63}, "atoms_of_all_its_cells_by_number_of_bonds_in_r2scan": {"In": {"4": 3, "5": 90, "6": 153, "7": 6}, "O": {"3": 90, "4": 288}}, "density_in_r2scan_rvv10_g_per_cm3": 7.04, "static_dielectric_constant_in_r2scan": 15.31, "electronic_dielectric_constant_in_r2scan": 4.63, "gap_in_hse06_ev": 2.12, "gap_in_r2scan_ev": 1.12, "cells_found_to_trap_one_hole_stably_with_nothing_added_in_hse06": "6 of 6", "level_of_that_hole_above_valence_edge_in_hse06_ev": {"mean": 0.68, "standard_deviation": 0.09, "sites": 6}, "cells_found_to_trap_one_electron_stably_with_nothing_added_in_hse06": "0 of 6"}, "run_times": ["a batch of r²SCAN relaxations in our DFT code, 53 runs (105 atoms): 16 to 462 s each on 16 vCPUs (AMD EPYC).", "a batch of r²SCAN single points in our DFT code, 6 runs (105 atoms): 11 to 14 s each on 16 vCPUs (AMD EPYC).", "a batch of HSE06 relaxations in our DFT code, 30 runs (105 atoms): 77 to 780 s each on 16 vCPUs (AMD EPYC).", "a batch of HSE06 single points in our DFT code, 6 runs (105 atoms): 35 to 50 s each on 16 vCPUs (AMD EPYC)."]}